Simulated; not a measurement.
{"formula": "KPt2S3", "space_group": "R-3m", "property": "effective masses", "method": {"name": "r²SCAN without spin–orbit coupling or phonons, as the bare bands' conductivity masses, averaged over each edge's carriers at 300 K", "program": "The DFT code and BoltzTraP2 26.3.1", "known_error": "In our tests against HSE06 with spin–orbit coupling, r²SCAN's mean masses were 8% off for the electrons of 12 semiconductors and 13% off for the holes of nine, which were mostly too light."}, "notes": ["A carrier's mass is the harmonic mean over directions.", "The distance to the next band is the least at one k-point, among the states within 0.1 eV of the edge.", "Spin–orbit coupling on its heavy atoms can change the masses markedly.", "Coordinates of k are in the reciprocal axes of the conventional cell.", "The remaining notes are on the crystal's structure and ground state.", "The gap in r²SCAN is typically 20 to 30% too narrow, by our tests."], "structure": {"cell": {"a": 7.087, "c": 19.208}, "sites": [["K", "6c", 0, 0, 0.194], ["Pt", "3a", 0, 0, 0], ["Pt", "9e", 0.5, 0, 0], ["S", "18h", 0.1704, 0.8296, 0.0613]], "relaxed_in": "r²SCAN", "starting_structure": "a measured one from the Crystallography Open Database"}, "values": {"electron_mass_mₑ": 0.53, "electron_masses_by_direction_mₑ": {"in the ab plane": 0.42, "along c": 1.1}, "electron_density_of_states_mass_mₑ": 1.3, "effective_density_of_conduction_states_at_300_K_per_cm3": 3.6e+19, "conduction_bottom_at": "zone-boundary point k = (0, 0.5, 1)", "distance_to_the_next_conduction_band_eV": 0.46, "hole_mass_mₑ": 1.7, "hole_masses_by_direction_mₑ": {"in the ab plane": 1.5, "along c": 2.2}, "hole_density_of_states_mass_mₑ": 7.7, "effective_density_of_valence_states_at_300_K_per_cm3": 5.3e+20, "valence_top_at": "zone-boundary point k = (0, 0.5, 1)", "distance_to_the_next_valence_band_eV": 0.21}, "ground_state": {"method": "r²SCAN", "program": "dft", "energy_above_hull_meV_per_atom": 0, "magnetic_order": "none"}, "run_times": {"this_property": ["r²SCAN single point with band energies (12 atoms, 50 k-points, bands at 32 k-points): 13 s on 4 vCPUs (AMD EPYC).", "r²SCAN single point with band energies, 5 runs (12 atoms, 50 k-points): from 12 s (bands at 175 k-points) to 18 s (bands at 320 k-points) on 16 vCPUs (AMD EPYC), summing to 73 s.", "BoltzTraP2, band interpolation and Boltzmann transport (12 atoms, 6 bands, 564 irreducible k-points): 21 s on 4 vCPUs (AMD EPYC).", "Together these used 22 vCPU-minutes."]}}